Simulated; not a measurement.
{"material": "amorphous Zr₅₅Ta₂₅Si₂₀", "nominal_atomic_percent": {"Si": 20.0, "Ta": 25.0, "Zr": 55.0}, "how_its_cells_were_made": "The learned potential PET-MAD-S 1.6 cooled 6 melts of about 100 atoms (starting temperature 2700 to 3000 K) at 30 to 33 K/ps, with its pressure corrected to DFT's, to 45% of their starting temperature, and then to 300 K in a few ps. VASP, in r²SCAN at one k-point, without spin, then relaxed each glass's atoms and volume at 0 K. So fast a quench leaves more disorder than a real glass has, and the composition may really crystallise or unmix.", "cell": "Number 4 of 6. One cell's values scatter about the glass's.", "atoms_in_the_cell": {"Si": 20, "Ta": 26, "Zr": 56}, "structure": {"method": "A learned potential's quench, relaxed in r²SCAN by VASP.", "cubic_cell_side_angstrom": 12.716, "positions_angstrom": {"Si": [[1.23, 4.88, 8.49], [3.77, 6.05, 11.16], [2.47, 9.18, 9.45], [12.31, 12.06, 0.01], [11.94, 3.87, 9.76], [6.22, 3.1, 11.08], [9.63, 3.37, 0.34], [10.57, 0.16, 2.81], [6.59, 12.34, 8.92], [12.33, 0.55, 7.73], [2.7, 7.07, 5.8], [2.36, 2.64, 11.79], [3.28, 1.4, 1.02], [5.35, 4.66, 7.7], [0.3, 11.45, 6.39], [4.25, 0.56, 5.1], [10.62, 8.62, 10.51], [6.16, 3.36, 2.47], [7.42, 7.11, 2.14], [12.37, 5.06, 0.72]], "Ta": [[7.79, 4.99, 3.88], [8.51, 2.03, 5.75], [11.19, 8.17, 2.9], [10.51, 4.17, 4.96], [6.06, 5.41, 10.08], [6.73, 7.71, 4.64], [8.73, 11.96, 4.52], [3.03, 11.13, 5.92], [5.07, 12.17, 0.8], [6.49, 12.68, 6.3], [10.87, 10.55, 1.66], [9.03, 12.5, 7.4], [1.59, 3.53, 1.52], [2.07, 7.95, 11.57], [0.29, 10.15, 10.96], [10.14, 10.86, 11.66], [2.52, 5.44, 3.74], [5.21, 5.8, 2.58], [12.49, 5.66, 3.21], [8.1, 11.58, 1.63], [0.77, 3.27, 4.3], [11.8, 0.13, 10.28], [6.61, 7.26, 7.83], [1.66, 0.92, 5.69], [8.69, 9.25, 3.32], [4.74, 8.74, 6.36]], "Zr": [[1.07, 8.31, 3.93], [8.89, 3.63, 10.49], [3.67, 10.22, 11.82], [1.35, 10.03, 1.07], [3.83, 3.65, 9.68], [9.94, 8.01, 7.85], [12.1, 7.81, 0.14], [10.64, 5.63, 11.43], [5.82, 2.94, 5.45], [10.21, 2.29, 8.21], [3.57, 2.62, 3.44], [10.93, 9.86, 5.39], [12.2, 2.47, 12.06], [1.68, 11.76, 8.75], [7.9, 9.82, 6.4], [11.27, 0.93, 5.21], [2.28, 6.61, 1.27], [6.91, 2.33, 8.43], [0.1, 7.36, 9.43], [7.01, 1.58, 0.37], [0.13, 6.2, 6.09], [3.87, 8.41, 3.54], [0.26, 11.22, 3.8], [12.56, 3.17, 6.9], [11.25, 10.69, 8.5], [5.05, 5.87, 5.39], [8.28, 10.02, 9.37], [6.87, 10.88, 11.68], [1.28, 5.06, 11.27], [1.28, 2.08, 9.37], [8.22, 7.02, 10.31], [4.6, 10.61, 8.38], [5.28, 8.39, 10.1], [8.9, 8.58, 0.33], [8.68, 2.32, 2.81], [1.91, 12.67, 11.77], [10.0, 0.68, 0.28], [9.89, 5.8, 1.92], [8.67, 0.5, 10.35], [4.38, 4.05, 0.27], [7.39, 4.88, 0.38], [3.19, 11.87, 2.94], [3.34, 6.64, 8.44], [4.0, 0.87, 7.85], [10.63, 5.37, 8.0], [6.0, 9.47, 1.61], [4.75, 0.8, 10.92], [0.59, 0.79, 2.21], [5.84, 10.66, 4.28], [9.78, 6.93, 5.15], [7.94, 4.88, 6.83], [5.59, 7.18, 12.7], [2.82, 3.91, 6.46], [11.42, 2.95, 2.35], [6.26, 0.69, 3.26], [1.26, 9.06, 7.05]]}}, "density": {"method": "The volume that VASP's r²SCAN gave after the learned potential's quench.", "known_error": "Against 31 measured amorphous metals it was 3% high on average, and its root-mean-square error in a change was 9%.", "g_per_cm3": 8.38}, "resistivity": {"method": "Calculated by the Kubo–Greenwood formula, in r²SCAN without spin, by our plane-wave PAW DFT code, at 500 eV on a shifted 3×3×3 mesh. The formula's delta function is broadened to a half-width of 0.1 eV at 1/e of its height. The conductivity is averaged over the axes. The structure is VASP's relaxed one, with no thermal motion, so the temperature enters only by the Fermi function. Spin–orbit coupling, localisation beyond the cell, and a real sample's impurities, voids and surfaces are left out.", "known_error": "It narrowly missed our bar on 93 measured amorphous metals with under 40% of Mn, Fe and Co. It was about 10% low on average, and the root-mean-square error of the logarithm was 26% (32% among films), against 53% for one constant. By a split made afterwards, the 71 that are based on transition metals give 21% against 28%, with 83% of clearly different pairs in the right order, where our bar is 85%. All ten that measure over 300 µΩ cm came out at 0.4 to 0.7 of that. Only one of the 93 held nitrogen, and none was a boride or phosphide of an early transition metal.", "at_300_k_microohm_cm": 185.0, "at_other_broadenings_microohm_cm": {"0.05 eV": 198.0, "0.2 eV": 173.0, "0.4 eV": 163.0}, "notes_on_the_results": {"cautions": ["Among the checked alloys that were calculated at 100 to 200 µΩ cm, one constant did as well as this method (22%), so a small difference from another such alloy may not be real."]}}, "density_of_states": {"method": "Our sums over the same levels, in r²SCAN without spin, by our plane-wave PAW DFT code, each broadened by exp(−x²/s²) with s = 0.15 eV, and counting both spins.", "known_error": "It wasn't checked against measurements. A measured Sommerfeld coefficient is larger than the bare one, by the electrons' coupling to vibrations and spins.", "at_the_fermi_level_per_ev_and_atom": 0.81}, "run_times": ["r²SCAN ground state and Kubo–Greenwood sums in our DFT code (102 atoms): 335 s on 16 vCPUs (AMD EPYC)."]}